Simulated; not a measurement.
{"formula": "TeSe2", "space_group": "R-3m", "property": "point defect", "of": {"defect": "interstitial Cu"}, "method": {"name": "HSE06 supercell at one k-point, with the atoms held where r²SCAN+rVV10 left them after a search in PBEsol, and corrected for its size", "program": "VASP 6.6.1, with our DFT code for the band gap and the permittivities, and pydefect 0.10.1 for the correction", "known_error": "Twelve levels of V to Ni in five semiconductors, none an oxide or halide, lay 0.2 eV too near the valence band on average and up to 0.75."}, "notes": ["Each charge's spin was chosen at a k-point that splits degenerate levels, and in PBEsol unless another came close there, so a higher one may be the true one. Only its likeliest places were calculated, so a lower one may have been missed. Only the nearest neighbours are listed, so longer bonds may be left out.", "A shallow level's depth isn't the hybrid's own, since the model takes its mass and permittivity from the study in r²SCAN.", "The remaining notes are on the crystal's structure and ground state.", "The ground state's two gaps alone don't show whether spin–orbit coupling has inverted the bands.", "With spin–orbit coupling a gap in r²SCAN+rVV10 is usually too narrow, unless the bands are inverted, so it needn't be nearer the real one than the gap without."], "caution": "Some of these results are doubtful; see the notes after them.", "structure": {"cell": {"a": 3.937, "c": 18.792}, "sites": [["Te", "3a", 0, 0, 0], ["Se", "6c", 0, 0, 0.2448]], "relaxed_in": "r²SCAN+rVV10", "starting_structure": "a calculated one from the Alexandria database"}, "values": {"host_band_gap_eV": 0.41, "stable_charges": [1, 0], "further_charges_may_be_stable": true, "transition_levels": [{"charges": "+1/0", "above_valence_band_eV": 0.41, "below_conduction_band_eV": 0.0, "kind": "shallow donor"}]}, "ground_state": {"method": "r²SCAN+rVV10", "program": "our DFT code", "energy_above_hull_meV_per_atom": 19, "magnetic_order": "none"}, "notes_on_the_results": {"notes": ["Charges from +3 to −1 were calculated, in a supercell of 48 atoms whose images lie 11.0 Å apart. There, at one mean-value k-point, away from Γ, VASP relaxed 15 defect structures with PBEsol, and then, with r²SCAN+rVV10, the best at each charge that the defect held. A relaxation stops, often at its first step in the second functional, once it is predicted to gain under 4 meV more in the first or 8 meV in the second, and that gain is counted. One that runs out of steps may have up to 50 meV left. The size correction (after Kumagai and Oba) uses a static permittivity of 10 to 165 by axis, from our DFT code's perturbation theory with r²SCAN. That functional gives this crystal a direct gap of only 0.25 eV, so the permittivity is a rough one, from a coarse k-mesh that avoids the points of high symmetry.", "VASP then ran HSE06 on four of the defect's structures and on the perfect cell, with the atoms held. Those are the states that were stable in r²SCAN or might become so, with any other spin that lay lowest in PBEsol but that neither of the two could hold, and the hybrid hasn't tested any other charge. The valence-band top is the perfect cell's highest level, moved by r²SCAN's step from its k-point to the true top, and the gap of 0.4 eV is HSE06's by our DFT code. These values leave out spin–orbit coupling, which narrows the ground state's gap by 0.12 eV.", "A carrier is widely spread in the hybrid. In so small a cell its exchange with itself and the size correction then make its level too deep, so that isn't settled.", "A charge of +2 or +3 isn't counted, since its last carriers are probably the band's own, which only so small a cell holds near the defect.", "As the Fermi level rises through the gap, the defect's charge seems to go from +3 to +2, then +1, then 0. (+3/+2) isn't settled, and came out 0.05 eV above the valence-band top and 0.36 eV below the conduction-band bottom. (+2/+1) isn't settled, and came out 0.05 eV above the valence-band top and 0.35 eV below the conduction-band bottom. (+1/0) is shallow: no deeper state of its electron was found, and a hydrogen-like model with a calculated band mass of 0.12 free-electron masses binds it by under 0.01 eV. No negative state was found to be stable in the gap.", "Counting from the valence-band top, the study from r²SCAN+rVV10's energies, in the same gap, has (+1/0) shallow, under 0.01 eV from the conduction-band bottom by a hydrogen-like model.", "At a charge of +1, it has 6 Se at 2.51 to 2.74 Å. At a charge of +2, with one unpaired electron and 53% of the atoms' spin on six Se and one Cu, it has 6 Se at 2.52 to 2.73 Å. At a charge of +3, it has 6 Se at 2.55 to 2.67 Å.", "At a charge of +3 and +2 a carrier has a wide orbital, which in so small a cell gains up to 0.10 eV too much by exchange with itself, so it may be bound that much less.", "Where Cu has a partly filled d or f shell, its levels are less sure, since its structures and spins come from semilocal functionals, and a hybrid too can misplace such a shell. That near the valence-band top, and at so high a charge, (+3/+2) and (+2/+1) may not lie in the gap at all, given the error of the correction for the cell's size. Not every starting structure settled in the search for a distortion that traps an electron at a charge of +3, so a lower state at a charge of +2 may have been missed.", "The remaining notes are on the crystal's structure and ground state.", "The crystal lies 19 meV per atom above another structure of this formula, one from the Materials Project in space group C2, whose strongest bonds, judged by their lengths, form chains.", "In r²SCAN+rVV10, a gap as narrow as this crystal's is often half the real one, or less."]}, "run_times": {"this_property": ["Our DFT code, r²SCAN single point, 2 runs (3 atoms): 6 s (108 k-points) and 6 s (500 k-points) on 4 vCPUs (AMD EPYC).", "Our DFT code, r²SCAN single point with band energies, 5 runs (3 atoms, 256 k-points): from 5 s (bands at 15 k-points) to 9 s (bands at 156 k-points) on 4 vCPUs (AMD EPYC), summing to 31 s.", "Our DFT code, HSE06 single point with band energies, 2 runs (3 atoms, 196 k-points, bands at 3 k-points): 26 to 27 s each on 16 vCPUs (AMD EPYC).", "Our DFT code, r²SCAN DFPT permittivity and Born charges with their ground state (3 atoms, 108 k-points): 91 s on 4 vCPUs (AMD EPYC).", "Our DFT code, r²SCAN DFPT Γ-point phonons with their ground state (3 atoms, 108 k-points): 2.6 min on 4 vCPUs (AMD EPYC).", "pydefect, finite-size charge corrections, 22 runs: 3 to 4 s each on 4 vCPUs, summing to 79 s.", "Its runs, timed or not, include those on the perfect crystal, and the semilocal search for the defect's structures."]}}